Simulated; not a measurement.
{"formula": "CaWON2", "space_group": "P1", "property": "Seebeck coefficient against doping and temperature", "of": {"carriers": "holes"}, "method": {"name": "Boltzmann equation at a constant relaxation time, on r²SCAN's bands with spin–orbit coupling", "program": "The DFT code and BoltzTraP2 26.3.1", "known_error": "In our only tests with gaps over 1 eV in r²SCAN, on three oxides and TiCoSb, whose gaps reach 2.2 eV, it fell short of all 14 measured coefficients, typically by a third. Our checks add no k-points between the lines that a note describes, so a value can occasionally be off by several times what they show, above all where many bands cross near an edge, as in a supercell."}, "notes": ["Each mass is that of one parabolic band with as many holes and the same conductivity or Seebeck coefficient. Those are of the holes alone, and count the undoped crystal's own among them.", "While one sign of carrier conducts, the coefficient depends on how the relaxation time changes with energy, and not on its length. The second set of values has scattering in proportion to the density of states, which in doped crystals missed measurements by more, nearly always falling short, and sometimes had the wrong sign.", "The highest power factor is sought among the dopings of 10¹⁷ to 10²¹ per cm³ that give the coefficient the carriers' own sign, and leave the Fermi level within 0.5 eV of the gap.", "Doping only moves the Fermi level in the static crystal's bands, which is crude at 10²¹ per cm³. Phonon drag and polarons are left out, and whether the crystal can be so doped or so heated isn't calculated."], "caution": "Some of these results are doubtful; see the notes after them.", "structure": {"cell": {"a": 5.516, "b": 5.533, "c": 9.632, "alpha": 74.29, "beta": 73.61, "gamma": 60.7}, "sites": [["Ca", "1a", 0, 0, 0], ["Ca", "1a", 0.2383, 0.2488, 0.2526], ["Ca", "1a", 0.4919, 0.49, 0.4991], ["Ca", "1a", 0.7449, 0.7788, 0.7348], ["W", "1a", 0.0939, 0.1504, 0.6344], ["W", "1a", 0.3542, 0.3984, 0.8727], ["W", "1a", 0.6291, 0.6328, 0.1173], ["W", "1a", 0.8778, 0.8561, 0.3672], ["O", "1a", 0.0791, 0.9032, 0.5303], ["O", "1a", 0.5181, 0.0271, 0.5312], ["O", "1a", 0.5618, 0.3766, 0.0441], ["O", "1a", 0.7846, 0.2494, 0.3019], ["N", "1a", 0.0203, 0.4843, 0.0339], ["N", "1a", 0.2112, 0.3155, 0.7521], ["N", "1a", 0.232, 0.717, 0.255], ["N", "1a", 0.2987, 0.7505, 0.7863], ["N", "1a", 0.487, 0.9447, 0.992], ["N", "1a", 0.6839, 0.8099, 0.2595], ["N", "1a", 0.7647, 0.2073, 0.7671], ["N", "1a", 0.9605, 0.4802, 0.502]], "relaxed_in": "r²SCAN", "starting_structure": "a calculated one from the Open Quantum Materials Database"}, "values": {"net_doping_per_cm3": [1e+18, 1e+19, 1e+20, 1e+21], "seebeck_coefficient_microvolt_per_K": {"300 K": [586, 388, 197, 55], "600 K": [667, 469, 273, 95], "900 K": [505, 509, 314, 126]}, "seebeck_coefficient_with_scattering_by_density_of_states_microvolt_per_K": {"300 K": [548, 351, 160, 35], "600 K": [624, 426, 231, 63], "900 K": [405, 466, 272, 87]}, "seebeck_coefficient_by_axis_microvolt_per_K": {"best conducting": {"300 K": [585, 387, 196, 55], "600 K": [666, 468, 272, 93], "900 K": [540, 507, 312, 124]}, "second": {"300 K": [586, 389, 197, 58], "600 K": [669, 470, 275, 95], "900 K": [683, 510, 313, 119]}, "third": {"300 K": [592, 394, 196, -3], "600 K": [653, 458, 261, 136], "900 K": [-472, 509, 385, 264]}}, "conductivity_over_relaxation_time_1e18_per_ohm_m_s": {"300 K": [0.026, 0.26, 2.6, 23], "600 K": [0.024, 0.24, 2.4, 21], "900 K": [0.028, 0.21, 2.1, 18]}, "conductivity_over_relaxation_time_by_axis_1e18_per_ohm_m_s": {"best conducting": {"300 K": [0.044, 0.44, 4.4, 38], "600 K": [0.04, 0.4, 4.0, 34], "900 K": [0.044, 0.36, 3.5, 30]}, "second": {"300 K": [0.033, 0.33, 3.2, 29], "600 K": [0.031, 0.31, 3.0, 27], "900 K": [0.031, 0.27, 2.7, 23]}, "third": {"300 K": [0.0017, 0.017, 0.18, 0.93], "600 K": [0.0015, 0.015, 0.14, 1.0], "900 K": [0.0072, 0.015, 0.14, 1.4]}}, "undoped_seebeck_coefficient_microvolt_per_K": {"600 K": -124, "900 K": -85}, "undoped_seebeck_coefficient_with_scattering_by_density_of_states_microvolt_per_K": {"600 K": -340, "900 K": -204}, "undoped_seebeck_coefficient_by_axis_microvolt_per_K": {"best conducting": {"600 K": -202, "900 K": -197}, "second": {"600 K": -675, "900 K": -401}, "third": {"600 K": 890, "900 K": 642}}, "undoped_conductivity_over_relaxation_time_1e18_per_ohm_m_s": {"600 K": 0.00035, "900 K": 0.018}, "undoped_conductivity_over_relaxation_time_by_axis_1e18_per_ohm_m_s": {"best conducting": {"600 K": 0.00054, "900 K": 0.029}, "second": {"600 K": 0.00031, "900 K": 0.015}, "third": {"600 K": 0.00021, "900 K": 0.011}}, "undoped_carriers_of_each_sign_per_cm3": {"600 K": 6300000000000000.0, "900 K": 3.7e+17}, "fermi_level_below_the_valence_band_top_eV": {"300 K": [-0.11, -0.05, 0.02, 0.16], "600 K": [-0.28, -0.16, -0.04, 0.15], "900 K": [-0.46, -0.29, -0.11, 0.12]}, "conductivity_mass_in_electron_masses": {"300 K": [1.1, 1.1, 1.1, 1.3], "600 K": [1.2, 1.2, 1.2, 1.4], "900 K": [1.3, 1.3, 1.3, 1.5]}, "seebeck_mass_in_electron_masses": {"300 K": [2.0, 2.0, 2.0, 1.9], "600 K": [1.9, 1.9, 1.9, 1.7], "900 K": [1.8, 1.8, 1.8, 1.6]}, "highest_power_factor_over_relaxation_time_1e10_W_per_m_K2_s": {"300 K": 11, "600 K": 24, "900 K": 32}, "doping_at_that_power_factor_per_cm3": {"300 K": 2e+20, "600 K": 4e+20, "900 K": 5e+20}, "seebeck_coefficient_at_that_power_factor_microvolt_per_K": {"300 K": 145, "600 K": 162, "900 K": 174}, "gap_of_these_bands_eV": 1.05}, "ground_state": {"method": "r²SCAN", "program": "dft", "energy_above_hull_meV_per_atom": 0, "magnetic_order": "none"}, "notes_on_the_results": {"notes": ["The undoped crystal's own electrons and holes change the coefficient by 10 μV/K or more up to 10¹⁸ per cm³ at 900 K, and the second set's often at heavier doping and lower temperature too. Those values hang on the gap, and on giving electrons and holes the same relaxation time. r²SCAN usually makes a gap too narrow. HSE06 gives these bands a gap of 1.62 eV.", "The bands have a gap of 1.05 eV, against a gap of 1.07 eV without spin–orbit coupling.", "Within 0.3 eV of their top, the valence bands have maxima at the zone-boundary point k = (0.5, 0.5, 0) (one valley). Here k is in the reciprocal axes of the conventional cell. Valleys with a barrier of under 15 meV between them count as one. Where two bands cross, the interpolation can make the crossing look like a valley.", "The sums count the calculated bands' states within 1.2 eV of the band edges, with BoltzTraP2's limit on the Fermi function's argument (fd._FD_XMAX) set to 60. For the second set, our script finds the mean squared velocity at each energy in bins of 0.005 meV, on up to eight randomly shifted k-meshes.", "BoltzTraP2 interpolated the bands from 1,977 k-points that symmetry leaves distinct, and misses further points near the edges by about 1 meV. The crystal's lattice planes lie up to 9.1 Å apart, so each k-point near a band edge was put on a line of 12 across the zone, at right angles to those planes. As a check, the sums were repeated with lines of half as many, and with a Fourier series that is smoother from one line to the next, each time with other random shifts. That changes the given tables of Seebeck coefficients and conductivities by 2% or less, with a coefficient's size taken as at least 86 μV/K and at most 500.", "The undoped values hang on the gap, and the coefficient above all on the assumption that electrons and holes have the same relaxation time. At 600 K they hold only for a perfect crystal, since a real one's defects can outnumber so few carriers. At 300 K so few carriers cross the gap that they aren't given.", "The values without an axis are for grains of all orientations side by side. In so low a symmetry the axes are the conductivity's principal ones, which are found anew at each doping and temperature. It can conduct under 5% as well along the third as it does at best, so the coefficient there is of little use, and a few carriers of the other sign can set it.", "The remaining notes are on the crystal's structure and ground state.", "At its size, the gap in r²SCAN is typically 20 to 40% too narrow, by our tests, and can be under half the real one."]}, "run_times": {"this_property": ["r²SCAN+SOC single point with band energies, 5 runs (20 atoms, 32 k-points): from 58 s (bands at 85 k-points) to 95 s (bands at 154 k-points) on 16 vCPUs (AMD EPYC), summing to 6.6 min.", "r²SCAN+SOC single point with band energies, 6 runs (20 atoms, 32 k-points): from 3.1 min (bands at 226 k-points) to 7.3 min (bands at 227 k-points) on 16 vCPUs (Intel Xeon), summing to 27 min.", "BoltzTraP2, band interpolation and Boltzmann transport, 3 runs (20 atoms, 18 bands): from 33 s to 58 s (both of those: 1,977 irreducible k-points) on 4 vCPUs (Intel Xeon), summing to 2.2 min.", "BoltzTraP2, band interpolation and search for valleys (20 atoms, 18 bands, 622 irreducible k-points): 6 s on 4 vCPUs (AMD EPYC).", "Together these used 9.1 vCPU-hours."]}}